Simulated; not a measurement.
{"formula": "Ni2VS4", "space_group": "Imma", "property": "band gap", "method": {"name": "HSE06, without phonons or spin–orbit coupling", "program": "dft", "known_error": "In our tests HSE06 left no gap in two magnets that are measured to have one of about 1 eV or more."}, "notes": ["The calculation keeps the crystal's symmetry, so it could miss a gap that needs orbitals or charges to order, or atoms to pair.", "The remaining notes are on the crystal's structure and ground state.", "Without a U, r²SCAN can turn an insulating sulfide or selenide with moments into a metal, as r²SCAN did GaV₄S₈ in our tests, though most such metals had no gap in HSE06 either.", "r²SCAN can give a metal moments that are too large, or that the real one lacks, and can choose the wrong order."], "structure": {"cell": {"a": 6.628, "b": 6.942, "c": 9.7}, "sites": [["Ni", "4a", 0, 0, 0], ["Ni", "4e", 0, 0.25, 0.6278], ["V", "4c", 0.25, 0.25, 0.25], ["S", "8h", 0, 0.0068, 0.2417], ["S", "8i", 0.2371, 0.25, 0.0043]], "relaxed_in": "r²SCAN", "starting_structure": "a calculated one from the Alexandria database"}, "values": {"band_gap_eV": 0.0}, "ground_state": {"method": "r²SCAN", "program": "dft", "energy_above_hull_meV_per_atom": 19, "band_gap_eV": 0.0, "magnetic_order": "ferrimagnetic"}, "notes_on_the_results": {"notes": ["It isn't counted as a half-metal in HSE06: the minority spin has a gap of 0.93 eV, but the Fermi level lies at or beyond its lower edge."]}, "run_times": {"this_property": ["HSE06 single point with band energies, 2 runs (14 atoms, 4×4×4 k-mesh, bands at 9 k-points, spin-polarised): 78 s to 4.0 min each on 16 vCPUs (Intel Xeon).", "PBEsol+U single point, 6 runs (14 atoms, 16 k-points, spin-polarised): 8 to 11 s each on 4 vCPUs (AMD EPYC), summing to 53 s.", "PBEsol+U search for the lowest filling of the orbitals (14 atoms, 16 k-points, spin-polarised, light settings): 51 s on 4 vCPUs (AMD EPYC).", "Together these used 92 vCPU-minutes."]}}